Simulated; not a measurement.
{"formula": "Sc3Ga5O12", "space_group": "Ia-3d", "property": "point defect", "of": {"defect": "Ga on Sc's site"}, "method": {"name": "DD-RSH-CAM supercell at one k-point, with the atoms held where r²SCAN left them after a search in PBEsol, and corrected for its size", "program": "VASP 6.6.1, with our DFT code for the band gap and the permittivities, and pydefect 0.10.1 for the correction"}, "notes": ["An electron that might trap itself beside it wasn't sought. This Ga has no valence electron left to give once the defect's charge is 0, so at +2 and +4 the further holes are on the host's atoms. Only the nearest neighbours are listed, so longer bonds may be left out.", "The remaining notes are on the crystal's structure and ground state.", "The gap in r²SCAN is typically 20 to 30% too narrow, by our tests."], "caution": "Some of these results are doubtful; see the notes after them.", "values": {"host_band_gap_eV": 6.74, "stable_charges": [4, 2, 0, -2], "transition_levels": [{"charges": "+4/+2", "above_valence_band_eV": 1.37, "below_conduction_band_eV": 5.37}, {"charges": "+2/0", "above_valence_band_eV": 1.92, "below_conduction_band_eV": 4.83}, {"charges": "0/-2", "above_valence_band_eV": 5.47, "below_conduction_band_eV": 1.27}]}, "structure": {"cell": {"a": 11.95}, "sites": [["Sc", "24c", 0.125, 0, 0.25], ["Ga", "16a", 0, 0, 0], ["Ga", "24d", 0.375, 0, 0.25], ["O", "96h", 0.0242, 0.0596, 0.6519]], "relaxed_in": "r²SCAN", "starting_structure": "a calculated one from the Alexandria database"}, "ground_state": {"method": "r²SCAN", "program": "our DFT code", "energy_above_hull_meV_per_atom": 51, "magnetic_order": "none"}, "notes_on_the_results": {"notes": ["Charges from +4 to −2 were calculated, in a supercell of 80 atoms whose images lie 10.3 Å apart. There, at one mean-value k-point, away from Γ, VASP relaxed 26 defect structures with PBEsol, and then, with r²SCAN, the best at each charge that the defect held. A relaxation stops, often at its first step in the second functional, once it is predicted to gain under 4 meV more in the first or 8 meV in the second, and that gain is counted. One that runs out of steps may have up to 50 meV left. The size correction (after Kumagai and Oba) uses a static permittivity of 21.", "VASP then ran DD-RSH-CAM on eight of the defect's structures and on the perfect cell, with the atoms held. Those are the states that were stable in r²SCAN or might become so, and the hybrid hasn't tested any other charge. The valence-band top is the perfect cell's highest level, moved by r²SCAN's step from its k-point to the true top, and the gap of 6.7 eV is DD-RSH-CAM's by our DFT code. DD-RSH-CAM's share of exact exchange falls from 100% at short range to 24% at long range, which is the inverse of the crystal's electronic permittivity, and is half way between at 0.3 Å.", "As the Fermi level rises through the gap, the defect's charge goes from +4 to +2, then 0, then −2. (+4/+2) lies 1.37 eV above the valence-band top and 5.37 eV below the conduction-band bottom. It takes more than one electron at once (negative U), and there the charge +3 lies 0.47 eV higher. (+2/0) lies 1.92 eV above the valence-band top and 4.83 eV below the conduction-band bottom. It takes more than one electron at once (negative U), and there the charge +1 lies 0.15 eV higher. (0/−2) lies 5.47 eV above the valence-band top and 1.27 eV below the conduction-band bottom. It takes more than one electron at once (negative U), and there the charge −1 lies 0.18 eV higher.", "Counting from the valence-band top, the study from r²SCAN's energies, in HSE06's gap of 5.4 eV, has (+4/+2) at 0.35 eV; (+2/+1) unsettled at 0.63 eV; (+1/0) at 1.07 eV; (0/−2) at 4.48 eV. That puts (+4/+2) 5.10 eV, (+1/0) 4.37 eV and (0/−2) 0.96 eV below HSE06's conduction-band bottom. That study's energy at a charge of +1 isn't plain r²SCAN's, whose self-interaction tends to spread a carrier. The trapped hole's energy is taken from its orbital, as calculated in the same structure without that carrier.", "At a charge of 0, it has 6 O at 2.05 to 2.21 Å, where Sc had 8 O at 2.25 to 2.32 Å (of which 2 O are now 2.74 to 2.80 Å away), and lies 0.4 Å off the site. At a charge of −2, it has 8 O at 2.42 to 2.67 Å and 2 Ga at 2.93 Å, where Sc had 8 O at 2.25 to 2.32 Å and 2 Ga at 2.99 Å. At a charge of +2, it has 6 O at 1.89 to 2.29 Å, where Sc had 8 O at 2.25 to 2.32 Å (of which 2 O are now 2.85 to 3.13 Å away), and lies 0.5 Å off the site, and one O atom has moved 1.6 Å off its site, and two O have formed a bond of 1.51 Å. At a charge of +4, it has 5 O at 1.90 to 2.02 Å, where Sc had 8 O at 2.25 to 2.32 Å (of which 3 O are now 2.51 to 3.12 Å away), and lies 0.7 Å off the site, and 2 O atoms have moved 1.2 to 1.5 Å off their sites, and two O have formed a bond of 1.42 Å.", "At a charge of +4, DD-RSH-CAM leaves a force of 1.7 eV/Å, net of any in the perfect cell, on an atom, so that state might gain up to some tenths of an eV by relaxing. With self-interaction taken out, the study in r²SCAN traps a hole 1.07 eV from the valence-band top, at a charge of +1. Methods can differ by half an eV or more on such a carrier, even on one structure.", "In the study in r²SCAN, but for the move of the valence-band top to HSE06's, the last hole at a charge of +4 and +2 is bound hardly more deeply, if at all, than one that traps itself in the perfect crystal, which gains 0.66 eV with its self-interaction avoided. So it may belong or pass to the host, and those charges may not be stable. In our tests on nine oxides of Zn, Cd or main-group metals, DD-RSH-CAM's gap was always wider than the measured one, by 0.7 eV on average. So this gap may be too wide, and levels may lie nearer one edge or both than is given."], "on_the_method": {"known_error": "This sort of defect wasn't checked systematically, but donors' levels deeper than 0.1 eV were 0.4 eV from measured ones on average, and anion vacancies' 0.2 eV."}}, "run_times": {"this_property": ["Our DFT code, r²SCAN DFPT permittivity and Born charges with their ground state (80 atoms, 3×3×3 k-mesh, further k-points of its own for the field's response): 5 s on one H100 GPU.", "Our DFT code, RPA@r²SCAN dielectric matrix at one q-point with its ground state (80 atoms, 1 k-point, 3,559 empty bands, 100 eV screening cutoff): 6.3 min on 16 vCPUs (AMD EPYC).", "Our DFT code, DD-RSH-CAM single point (80 atoms, 2×2×2 k-mesh): 4.3 min on 16 vCPUs (AMD EPYC).", "Our DFT code, r²SCAN single point (80 atoms, 3×3×3 k-mesh): 19 s on 4 vCPUs (Intel Xeon 6975P-C).", "Our DFT code, HSE06 single point (80 atoms, 2×2×2 k-mesh): 4.2 min on 16 vCPUs (Intel Xeon).", "Our DFT code, r²SCAN single point with band energies (80 atoms, 3×3×3 k-mesh, bands at 4 k-points): 25 s on 4 vCPUs (Intel Xeon 6975P-C).", "Our DFT code, r²SCAN DFPT Γ-point phonons, permittivity and Born charges with their ground state (80 atoms, 3×3×3 k-mesh, further k-points of its own for the field's response): 11 s on one H100 GPU.", "pydefect, finite-size charge corrections, 46 runs: 2 to 5 s each on 4 vCPUs, summing to 1.9 min.", "Its runs, timed or not, include those on the perfect crystal, and the semilocal search for the defect's structures."]}}